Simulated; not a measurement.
{"formula": "Y10Si6B", "space_group": "P-31m", "property": "Bader charges", "method": {"name": "r²SCAN, with Bader's analysis of the density", "program": "our DFT code", "known_error": "In our tests on over 100 crystals, our DFT code's and VASP's mean charges of an element differed by 0.01 e in the median, and by about 0.3 e at most, in perchlorates, where our DFT code's match a calculation with all the electrons."}, "notes": ["Sites are numbered by element in the order of the structure's list, and are given only where an element's atoms differ by 0.05 e or more.", "A Bader charge is not an oxidation state: in a salt it's usually smaller, and in an alloy it also counts how the atoms share the space.", "Our own script averages the atoms' charges, and gives any maximum of the density on a bond between two like atoms of a non-metal or metalloid to those atoms.", "Electrons between the atoms, as in an electride, count as an atom's unless the density has a maximum there."], "caution": "The crystal's structure or ground state is in some doubt; see the notes after the results.", "structure": {"cell": {"a": 8.513, "c": 6.448}, "sites": [["Y", "2c", "1/3", "2/3", 0], ["Y", "2d", "1/3", "2/3", 0.5], ["Y", "6k", 0.2433, 0, 0.2314], ["Si", "6k", 0.3957, 0, 0.7527], ["B", "1a", 0, 0, 0]], "relaxed_in": "r²SCAN", "starting_structure": "a calculated one from the Materials Project"}, "values": {"mean_charges_e": {"Y": 1.56, "Si": -2.21, "B": -2.31}, "charges_of_unlike_sites_e": {"Y1": 1.5, "Y2": 1.54, "Y3": 1.58}, "mean_basin_volumes_Å3": {"Y": 17.2, "Si": 34.8, "B": 23.9}}, "ground_state": {"method": "r²SCAN", "program": "our DFT code", "energy_above_hull_meV_per_atom": 65, "magnetic_order": "ferromagnetic", "kind_of_order_is_decided_in_this_method": false}, "notes_on_the_results": {"notes": ["The remaining notes are on the crystal's structure and ground state.", "The magnetic order is undecided, since no order with opposed spins was tried. DFT often gives a metal weak moments that the real one lacks, so this one's may not be real."]}, "run_times": {"this_property": ["Our DFT code, r²SCAN single point with Bader charges, 2 runs (17 atoms, 288 k-points, spin-polarised): 61 to 66 s each on 16 vCPUs."]}}